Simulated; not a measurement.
{"fragment": "Ir(CH3C(O)CHC(CH2)O)(C2H4)2", "formula": "IrC9H14O2", "face": "Ir(100)", "about": "Part of a network of reactions for the thermal atomic layer deposition of Ir on itself. The slab was cut from the crystal at rev-vdW-DF2's lattice (a = 3.859 Å), and is 7.7 Å thick, with its lowest 60% of atoms held. In rev-vdW-DF2 its surface energy is 22% above that of the lowest face that was tried, (111). In rev-vdW-DF2's tests of this slab with Cl, CO and an adatom, a finer k-mesh than the energies' moved an energy of adsorption by up to 0.009 eV (0.5%), a wider cell (where the site was the same) by 0.02 eV (0.9%), and more held layers by 0.06 eV (3.3%), where the percentages are of those energies' mean size. This face is as it was cut. A real clean Ir(100) takes on a denser, nearly hexagonal top layer, which many adsorbates undo, and which wasn't calculated.", "method": "Plane-wave PAW DFT. rev-vdW-DF2 made the structures and vibrations, from starts that learned potentials proposed, and r²SCAN+rVV10, optB88-vdW and RPBE are single points on those structures. optB88-vdW is close kin to rev-vdW-DF2, so their agreement shows little, and RPBE has no dispersion, so it binds large fragments too weakly. A star marks what is adsorbed. Each fragment is alone in its cell on a clean face, where a film that grows is crowded and rough. Energies are electronic, with no zero-point energy unless they say so. The slab is Ir125, with its lowest 75 atoms held, in a cell of 1.86 nm² by 25 Å, with a dipole correction. Its k-mesh is 2×2 shifted for structures and 3×3 shifted for energies, which are extrapolated from a Gaussian smearing of 0.2 eV. Each energy had a search for lower electronic states. rev-vdW-DF2's also tested for a magnet, and the other methods have spin only where it found one. Free molecules and solids were relaxed in rev-vdW-DF2 too, in cells and meshes of their own, and each method has one cutoff for them and the slab. Atoms count as bonded within 1.22 times the sum of their covalent radii plus 0.1 Å, and hollows of different stacking aren't told apart. Wavenumbers are with the slab held still, so by the reduced mass the stretch of a bond to one of its atoms is too low, by up to about half where that atom is much the lighter.", "search": "The learned potential PET-MAD relaxed 112 starts, which were made by docking it at random sites. It then tried 96 changes to the lowest. Another learned potential relaxed 144 more starts. DFT relaxed 3 of the proposed structures.", "known_errors": ["Against 9 binding energies of H, O and small molecules on Ru, Rh and Ir, derived from measurements, the mean absolute error was 0.33 eV (29% of the mean size) in rev-vdW-DF2, 0.49 (43%) in r²SCAN+rVV10, 0.33 (29%) in optB88-vdW and 0.29 (25%) in RPBE. In rev-vdW-DF2, all of them were too strong. RPBE's error is mostly that of NH₃ and two alkanes, which it binds too weakly or not at all. In rev-vdW-DF2, 7 differences between them of over 0.2 eV (0.61 on average) were 25% off, and 100% had the right sign. So rev-vdW-DF2 missed our pass mark (0.2 eV and 25%, with differences under 50% off and 85% right in sign). Trends between faces are barely tested. No measured case had a halogen, a precursor or a large ligand, or was on Mo or a compound.", "In all 26 whole reactions that were checked against tabulated enthalpies (of metal halides, carbonyls and RuO₄), all four methods put the way from the gaseous precursor to the film too far uphill, by a mean 1.6 to 1.9 eV a molecule (47% to 57% of the mean size). Their spread doesn't show this error, and how it's shared among the steps is unknown.", "A random 75 early fragments were searched again, about three times as hard and from another seed. In rev-vdW-DF2 that found a state over 0.1 eV lower (3% of a mean formation energy) in 6 of them, by at most 0.8 eV. The larger ones among them had had about 50 to 65 starts on PET-MAD, where later ones have 112."], "first_starts_that_became_something_else_on_PET-MAD": {"IrH(CH3C(O)CHC(CH2)O)(CH2CH)(C2H4)*": 11, "Ir(CH3C(O)CHC(CH2)O)(CH2CH)(C2H4)* + H*": 10, "Ir(C2H4)2* + CH3C(O)CHC(CH2)O*": 6, "Ir(CH3C(O)CC(CH2)O)(CH2CH)(C2H4)* + 2 H*": 4, "others": 19}, "formation_energy_eV": {"reaction": "Ir(solid) + 9 CH4(g) + 2 H2O(g) → Ir(CH3C(O)CHC(CH2)O)(C2H4)2* + 13 H2(g)", "rev-vdW-DF2": 6.71, "r²SCAN+rVV10": 7.13, "optB88-vdW": 6.57, "RPBE": 10.59, "range": "4.02 eV, 52% of their mean size (0.56 eV without RPBE)", "signs": "agree"}, "in_rev-vdW-DF2": {"bonded": "Ir to 4 Ir; C to 2 Ir; H to 1 Ir; C to 1 Ir (×2); O to 1 Ir", "bonds_to_the_slab_Å": {"Ir1–Ir(s)": [2.62, 2.64, 2.64, 2.65], "C5–Ir(s)": [2.12, 2.42], "H7–Ir(s)": [1.83], "C14–Ir(s)": [2.15], "C19–Ir(s)": [2.12], "O26–Ir(s)": [2.12]}, "own_bonds_Å": {"Ir1–C2": 2.17, "C2–C5": 1.49, "C5–H7": 1.21, "Ir1–C8": 2.18, "Ir1–C11": 2.16, "C8–C11": 1.42, "C14–C17": 1.48, "C17–O18": 1.26, "C17–C19": 1.5, "C19–C21": 1.49, "C21–C22": 1.49, "C21–O26": 1.25}, "bader_charge_e": -0.33, "bader_charges_e": {"Ir1": 0.35, "C2": -0.1, "C5": -0.18, "C8": -0.1, "C11": -0.1, "C14": -0.14, "C17": 0.85, "O18": -1.13, "C19": -0.16, "C21": 0.85, "C22": 0.01, "O26": -1.06}, "work_function_eV": {"clean": 5.81, "with_it": 4.71}, "d_band_centre_of_the_bonded_atoms_when_clean_eV": -2.03, "largest_move_of_a_slab_atom_Å": 0.13, "wavenumbers_cm-1": "52 77 84 95 103 108 122 128 135 145 157 175 193 208 229 232 273 293 367 380 414 419 431 471 492 545 575 585 624 654 697 709 735 794 801 822 875 911 934 942 960 968 978 993 1003 1020 1035 1097 1122 1182 1191 1194 1196 1267 1332 1373 1385 1392 1399 1410 1430 1458 1472 1522 1860 2834 2939 2947 2952 2989 3002 3014 3016 3017 3043 3063 3092 3112", "poses_and_their_eV_above_it_on_the_structures_mesh": [["Ir to 4 Ir; C to 2 Ir; H to 1 Ir; C to 1 Ir (×2); O to 1 Ir", 0.0], ["Ir to 4 Ir; C to 2 Ir; H to 1 Ir; C to 1 Ir (×3); O to 2 Ir", 0.03], ["Ir to 4 Ir; C to 2 Ir (×2); H to 1 Ir; C to 1 Ir (×2); O to 1 Ir", 0.19]], "structure_Å": "Ir1 0.00 0.00 1.83; C2 0.38 1.96 2.70; H3 -0.57 2.50 2.58; H4 0.64 1.84 3.76; C5 1.48 2.53 1.88; H6 2.48 2.44 2.33; H7 1.33 3.73 1.85; C8 0.14 -1.80 3.06; H9 0.85 -2.52 2.65; H10 -0.87 -2.18 3.23; C11 0.60 -0.68 3.79; H12 1.68 -0.51 3.92; H13 -0.04 -0.22 4.55; C14 -3.93 -1.13 2.21; H15 -4.99 -1.16 2.52; H16 -3.36 -1.97 2.64; C17 -3.29 0.17 2.50; O18 -2.13 0.27 2.97; C19 -4.09 1.40 2.15; H20 -5.17 1.24 2.33; C21 -3.74 2.70 2.78; C22 -3.35 2.75 4.22; H23 -4.03 2.14 4.83; H24 -2.35 2.28 4.32; H25 -3.32 3.78 4.58; O26 -3.84 3.79 2.18; Ir(s) -1.34 -1.38 0.01; Ir(s) -1.33 1.36 0.01; Ir(s) 1.39 -1.36 0.05; Ir(s) 1.44 1.36 0.12; Ir(s) 1.40 4.13 0.06; Ir(s) -4.06 -1.38 0.08; Ir(s) -4.06 1.36 0.03; Ir(s) -4.09 4.10 0.09"}, "run_times": ["a search for a fragment's poses with the learned potential PET-MAD (151 atoms): 1,606 s on 16 vCPUs (Intel Xeon).", "relaxations with a learned potential, and not DFT (151 atoms): 40 s on one shared H100.", "rev-vdW-DF2 relaxation of a slab, 4 runs (125 to 151 atoms): 186 to 1,590 s each on 16 vCPUs (AMD EPYC, Intel Xeon).", "a run of the DFT code that needed more memory, 3 runs (125 to 151 atoms): 385 to 455 s each on 16 vCPUs (Intel Xeon).", "rev-vdW-DF2 single point on a slab, with a search for lower electronic states, 3 runs (125 to 151 atoms): 495 to 984 s each on 32 vCPUs (AMD EPYC, Intel Xeon).", "r²SCAN+rVV10 single point on a slab, with a search for lower electronic states, 2 runs (125 to 151 atoms): 405 to 516 s each on 16 vCPUs (AMD EPYC).", "optB88-vdW single point on a slab, with a search for lower electronic states, 2 runs (125 to 151 atoms): 155 to 315 s each on 16 vCPUs (AMD EPYC, Intel Xeon).", "RPBE single point on a slab, with a search for lower electronic states, 2 runs (125 to 151 atoms): 231 to 293 s each on 16 vCPUs (Intel Xeon).", "rev-vdW-DF2 single point on a slab, with a search for lower electronic states (125 atoms): 291 s on 16 vCPUs (Intel Xeon).", "rev-vdW-DF2 force constants of an adsorbate by finite differences in the DFT code, 5 runs (151 atoms): 1,364 to 4,453 s each on 16 vCPUs (AMD EPYC, Intel Xeon)."]}